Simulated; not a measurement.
{"material": "amorphous Al₄₇Si₃₃Sr₂₀ oxide", "family": "silicate glasses and oxynitrides", "design": {"base": "Al", "second": "Si", "second_percent": 33, "third": "Sr", "third_percent": 20, "fourth": null, "fourth_percent": 0, "nitrogen": 0}, "nominal_atomic_percent": {"Al": 18.32, "O": 61.01, "Si": 12.87, "Sr": 7.8}, "method": "One cell of this glass, which learned potentials quenched from the melt and DFT then relaxed. One cell's values scatter about the glass's. Springs kept the hot anions from pairing. So fast a quench leaves more disorder than a real glass has, and the composition may really crystallise or unmix. VASP then calculated the cells in r²SCAN+rVV10 at one k-point, without spin. A cell counts as relaxed if no force is over 0.15 eV/Å. A learned potential proposes how the ions follow a strain or a field, and directions in which it slides are pinned. That can leave one cell's modulus a fifth too high. The moduli are Voigt's averages, an upper bound. Neighbours are counted within 1.32 times the cation's usual distance to its three nearest anions, and their means are over the cations. The mean bond length averages each kind of bond's median. The formation energy is from the elements' crystals and molecules, whose runs had their own cutoff and k-meshes, with no correction. The electrons' responses are plain r²SCAN's. The spectrum is of independent electrons on a finer mesh, with the empty bands raised by HSE06's shift. Tauc's line is fitted where α is 30,000 to 200,000 per cm, and no gap is given where it ends well below the cells' lowest transitions. The index is at 633 nm, from ε∞ in a finite field, with that spectrum's dispersion.", "check_against_measurements": {"summary": "Against measurements on dense films and bulk glasses of oxides and oxynitrides, this method's mean error, and its root-mean-square error in a change, were: density 1% low and 5% (45 cases); Young's modulus 18% low and 21% (29 cases); index 1% high and 3% (34 cases); dielectric constant κ 3% low and 37% (76 cases); Tauc gap 13% low and 23% (31 cases, and 1 with no value). Over amorphous materials of all sorts, they were 1% high and 2% for 50 bond lengths, and 1% high and 13% for 53 coordination numbers. No formation energy or thermal conductivity was compared.", "properties": {"density": {"bar": "met", "least_change_taken_as_resolved": "12%"}, "Young's modulus": {"bar": "missed, with an error in a change of 21% (23% among films), against a bar of 11% and 64% for predicting no change", "least_change_taken_as_resolved": "26%"}, "refractive index": {"bar": "missed, with an error in a change of 4.1% among films, against a bar of 3.5% and 19% for predicting no change", "least_change_taken_as_resolved": "7%"}, "dielectric constant κ": {"bar": "missed, with an error in a change of 37% (45% among films), against a bar of 15% and 90% for predicting no change", "least_change_taken_as_resolved": "45%"}, "Tauc gap": {"bar": "missed, with an error in a change of 23%, against a bar of 9% and 39% for predicting no change", "least_change_taken_as_resolved": "26%"}, "mean bond length": {"bar": "missed, with an error in a change of 2.7% among films, against a bar of 2% and 22% for predicting no change", "least_change_taken_as_resolved": "4%"}, "mean coordination number": {"bar": "missed, with an error in a change of 13% (15% among films), against a bar of 10% and 69% for predicting no change", "least_change_taken_as_resolved": "17%"}}}, "atoms_in_the_cell": {"Al": 18, "O": 59, "Si": 12, "Sr": 8}, "density_g_per_cm3": 3.035, "youngs_modulus_gpa": 73.713, "mean_coordination": 4.5, "mean_bond_length_angstrom": 1.973, "formation_energy_ev_per_atom": -3.192, "static_dielectric_constant": 8.756, "refractive_index": 1.591, "tauc_gap_ev": 6.104, "bulk_modulus_gpa": 58.758, "shear_modulus_gpa": 28.551, "electronic_dielectric_constant": 2.494, "hse06_gap_between_levels_at_gamma_ev": 5.324, "failures": [], "structure_from_the_learned_potential": {"cubic_cell_side_angstrom": 11.068, "positions_angstrom": {"Al": [[0.603, 7.126, 1.294], [8.366, 0.494, 7.284], [2.445, 7.451, 3.842], [0.559, 9.563, 3.537], [4.958, 8.942, 3.209], [4.583, 6.181, 9.664], [10.583, 2.169, 8.799], [10.046, 9.609, 0.951], [2.275, 2.746, 1.335], [1.339, 4.845, 4.81], [10.041, 4.784, 10.329], [8.037, 4.658, 3.359], [4.793, 0.469, 5.064], [5.352, 1.44, 7.682], [6.542, 7.662, 7.819], [8.48, 0.956, 10.439], [7.312, 3.891, 0.47], [3.389, 7.633, 0.803]], "O": [[0.081, 8.451, 0.273], [9.799, 11.065, 0.007], [10.699, 3.198, 7.408], [8.948, 1.289, 8.75], [4.522, 3.746, 4.845], [6.983, 11.009, 10.448], [2.272, 9.627, 8.46], [4.837, 9.866, 9.284], [3.09, 9.1, 10.949], [0.892, 7.89, 3.027], [7.22, 8.816, 8.964], [3.428, 7.379, 9.038], [3.543, 1.289, 4.015], [7.837, 10.989, 2.393], [2.777, 8.193, 5.516], [3.611, 7.983, 2.545], [6.962, 4.828, 1.977], [10.673, 5.549, 8.8], [10.815, 10.402, 2.309], [6.101, 6.357, 8.854], [8.506, 9.234, 4.259], [9.253, 5.18, 6.541], [2.118, 10.3, 3.732], [0.649, 3.191, 1.755], [10.685, 5.569, 0.938], [5.067, 7.402, 4.486], [3.004, 2.903, 10.871], [5.601, 3.505, 0.075], [8.772, 8.622, 1.601], [8.391, 6.135, 4.193], [2.669, 5.805, 4.24], [6.631, 0.134, 7.872], [4.775, 1.977, 9.182], [3.373, 3.369, 2.546], [2.144, 6.475, 0.939], [7.395, 3.622, 4.603], [6.332, 2.603, 6.797], [9.798, 7.675, 5.943], [0.206, 5.184, 3.534], [0.794, 5.371, 6.419], [2.317, 0.967, 1.621], [4.148, 0.783, 6.627], [10.983, 9.821, 5.153], [4.794, 9.791, 4.85], [4.145, 4.571, 9.154], [8.99, 10.011, 6.845], [6.215, 1.233, 4.498], [6.481, 8.682, 2.476], [8.454, 1.453, 5.842], [10.442, 3.108, 10.251], [4.825, 6.733, 0.276], [1.867, 3.152, 4.813], [7.338, 6.896, 6.489], [7.97, 2.226, 0.502], [4.406, 10.537, 2.409], [0.71, 0.957, 8.638], [8.323, 5.01, 10.634], [9.351, 3.846, 2.52], [5.064, 8.264, 7.064]], "Si": [[3.015, 0.177, 2.827], [4.42, 8.34, 5.624], [3.325, 3.004, 4.141], [8.697, 6.466, 5.729], [7.9, 9.431, 2.739], [3.45, 8.994, 9.35], [9.507, 9.25, 5.543], [6.412, 10.191, 9.185], [4.369, 3.252, 10.085], [7.132, 2.251, 5.381], [10.816, 4.458, 2.202], [10.618, 4.777, 7.332]], "Sr": [[5.978, 1.085, 1.436], [7.293, 7.153, 0.201], [9.712, 1.462, 2.25], [1.282, 7.467, 7.596], [1.293, 10.869, 10.54], [5.642, 4.904, 6.609], [1.687, 0.321, 6.676], [4.693, 5.449, 2.747]]}}, "structure_relaxed_by_dft": {"cubic_cell_side_angstrom": 11.053, "positions_angstrom": {"Al": [[0.598, 7.111, 1.29], [8.349, 0.501, 7.273], [2.438, 7.436, 3.85], [0.554, 9.554, 3.524], [4.953, 8.916, 3.214], [4.576, 6.169, 9.66], [10.567, 2.159, 8.781], [10.043, 9.592, 0.924], [2.272, 2.747, 1.333], [1.342, 4.834, 4.814], [10.034, 4.775, 10.315], [8.028, 4.663, 3.347], [4.793, 0.475, 5.066], [5.349, 1.439, 7.681], [6.55, 7.648, 7.817], [8.46, 0.96, 10.421], [7.301, 3.893, 0.46], [3.38, 7.625, 0.813]], "O": [[0.091, 8.43, 0.251], [9.78, 11.05, 11.043], [10.685, 3.185, 7.392], [8.927, 1.299, 8.737], [4.539, 3.728, 4.836], [6.971, 11.003, 10.432], [2.268, 9.609, 8.447], [4.833, 9.85, 9.274], [3.089, 9.092, 10.943], [0.886, 7.876, 3.022], [7.228, 8.804, 8.96], [3.421, 7.361, 9.028], [3.553, 1.285, 4.002], [7.807, 10.976, 2.377], [2.768, 8.185, 5.519], [3.593, 7.974, 2.55], [6.961, 4.84, 1.96], [10.653, 5.541, 8.785], [10.807, 10.387, 2.282], [6.099, 6.352, 8.861], [8.478, 9.225, 4.252], [9.246, 5.165, 6.515], [2.109, 10.292, 3.726], [0.648, 3.18, 1.751], [10.664, 5.559, 0.938], [5.056, 7.398, 4.485], [2.992, 2.902, 10.848], [5.586, 3.528, 0.077], [8.773, 8.614, 1.596], [8.394, 6.141, 4.169], [2.671, 5.789, 4.241], [6.62, 0.131, 7.852], [4.787, 1.963, 9.193], [3.371, 3.369, 2.54], [2.138, 6.457, 0.93], [7.383, 3.631, 4.587], [6.324, 2.611, 6.801], [9.781, 7.667, 5.939], [0.208, 5.163, 3.536], [0.804, 5.37, 6.419], [2.333, 0.972, 1.613], [4.14, 0.796, 6.625], [10.957, 9.818, 5.134], [4.786, 9.783, 4.853], [4.142, 4.562, 9.124], [8.959, 9.999, 6.838], [6.218, 1.233, 4.504], [6.471, 8.646, 2.467], [8.458, 1.476, 5.844], [10.445, 3.099, 10.234], [4.814, 6.727, 0.283], [1.879, 3.143, 4.817], [7.325, 6.877, 6.481], [7.947, 2.229, 0.494], [4.411, 10.506, 2.407], [0.691, 0.933, 8.602], [8.316, 4.998, 10.604], [9.331, 3.834, 2.51], [5.072, 8.255, 7.069]], "Si": [[3.022, 0.172, 2.82], [4.412, 8.334, 5.634], [3.335, 2.994, 4.134], [8.682, 6.455, 5.712], [7.882, 9.415, 2.728], [3.446, 8.978, 9.34], [9.484, 9.24, 5.534], [6.408, 10.175, 9.171], [4.362, 3.252, 10.07], [7.128, 2.266, 5.381], [10.797, 4.446, 2.2], [10.606, 4.765, 7.315]], "Sr": [[5.948, 1.078, 1.409], [7.285, 7.138, 0.224], [9.691, 1.452, 2.238], [1.22, 7.462, 7.651], [1.308, 10.885, 10.517], [5.594, 4.903, 6.642], [1.691, 0.288, 6.653], [4.699, 5.444, 2.748]]}}, "run_times": ["melt and quench on the learned potential PET-MAD-S 1.6 (with VASP's single points, to correct its pressure), 6 runs (97 to 100 atoms): 6,417 to 7,114 s each on 4 vCPUs (AMD EPYC).", "r²SCAN+rVV10 relaxation in VASP, 6 runs (97 to 100 atoms): 245 to 1,339 s each on 16 vCPUs (AMD EPYC, Intel Xeon).", "r²SCAN response to a field in VASP, 4 runs (97 to 100 atoms): 1,261 to 1,835 s each on 16 vCPUs (AMD EPYC).", "r²SCAN+rVV10 force constants in VASP, 4 runs (97 to 100 atoms): 495 to 776 s each on 16 vCPUs (AMD EPYC, Intel Xeon).", "r²SCAN+rVV10 elastic constants in VASP, 6 runs (97 to 100 atoms): 726 to 1,930 s each on 16 vCPUs (AMD EPYC, Intel Xeon).", "HSE06 levels in VASP, 4 runs (97 to 100 atoms): 166 to 195 s each on 16 vCPUs (AMD EPYC).", "r²SCAN optical spectrum in VASP, 4 runs (97 to 100 atoms): 583 to 700 s each on 16 vCPUs (AMD EPYC).", "r²SCAN response to a field in VASP (again, by damped steps, as the Born charges had missed their sum rule) (97 atoms): 1,118 s on 16 vCPUs (Intel Xeon)."]}